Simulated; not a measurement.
{"formula": "LiF3", "space_group": "R-3m", "property": "effective masses", "method": {"name": "r²SCAN without spin–orbit coupling or phonons, as the bare bands' conductivity masses, averaged over each edge's carriers at 300 K", "program": "The DFT code and BoltzTraP2 26.3.1", "known_error": "We have no test on bands as narrow as its holes', whose masses depend strongly on the functional, and whose real carriers often hop as small polarons, while in our tests the electrons' masses of 12 semiconductors were 8% off HSE06's."}, "notes": ["A carrier's mass is the harmonic mean over directions.", "The distance to the next band is the least at one k-point, among the states within 0.1 eV of the edge.", "Coordinates of k are in the reciprocal axes of the conventional cell.", "The remaining notes are on the crystal's structure and ground state.", "DFT overbinds the F₃⁻ ion. In our test of the free ion, F⁻ and F₂ bind by 1.03 eV in CCSD(T), but by 1.76 in r²SCAN and 1.24 in HSE06. So a crystal that holds it can seem more stable than it is, by about that difference for each ion. In our tests on three salts of Br₃⁻ and I₃⁻, which are measured from the solid halogens, r²SCAN and HSE06 differed by under 0.1 eV, against 0.6 to 0.7 for those of F₃⁻.", "The gap of a halide in r²SCAN is typically 25 to 35% too narrow, by our tests."], "caution": "Some of these results are doubtful; see the notes after them.", "structure": {"cell": {"a": 3.082, "c": 15.765}, "sites": [["Li", "3a", 0, 0, 0], ["F", "3b", 0, 0, 0.5], ["F", "6c", 0, 0, 0.3927]], "relaxed_in": "r²SCAN", "starting_structure": "a calculated one from the Alexandria database"}, "values": {"electron_mass_mₑ": 1.5, "electron_masses_by_direction_mₑ": {"in the ab plane": 9.2, "along c": 0.55}, "electron_density_of_states_mass_mₑ": 3.4, "effective_density_of_conduction_states_at_300_K_per_cm3": 1.5e+20, "conduction_bottom_at": "zone-boundary point k = (0, 0, 1.5)", "distance_to_the_next_conduction_band_eV": "over 5", "hole_mass_mₑ": 4.6, "hole_masses_by_direction_mₑ": {"in the ab plane": 7.4, "along c": 2.6}, "hole_density_of_states_mass_mₑ": 20, "effective_density_of_valence_states_at_300_K_per_cm3": 2.3e+21, "valence_top_at": "near k = (0.21, 0, 0.44)", "distance_to_the_next_valence_band_eV": 0.0}, "ground_state": {"method": "r²SCAN", "program": "dft", "energy_above_hull_meV_per_atom": 102, "magnetic_order": "none"}, "notes_on_the_results": {"notes": ["Electrons, whose edge lies at the zone-boundary point k = (0, 0, 1.5): 9.18 mₑ in the ab plane and 0.55 along c, with a harmonic mean of 1.46. Their density-of-states mass, with all bands and valleys, is 3.35 mₑ. At the edge's own wavevector, the next band lies 7.71 eV higher. Among the states within 0.1 eV of the edge, that vertical distance falls to about 7.59 eV.", "HSE06 puts the valence top near k = (0.12, 0.13, 1.5), so the holes' masses may differ from these."]}, "run_times": {"this_property": ["r²SCAN single point with band energies, 6 runs (4 atoms, 256 k-points): from 5 s (bands at 1 k-point) to 11 s (bands at 320 k-points) on 4 vCPUs (Intel Xeon), summing to 45 s.", "BoltzTraP2, band interpolation and Boltzmann transport (4 atoms, 4 bands, 643 irreducible k-points): 16 s on 4 vCPUs (AMD EPYC).", "Together these used 4.1 vCPU-minutes."]}}